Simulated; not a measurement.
{"formula": "Ca3ZnPu2N6", "space_group": "C2/m", "property": "effective masses", "method": {"name": "r²SCAN without spin–orbit coupling or phonons, as the bare bands' conductivity masses, averaged over each edge's carriers at 300 K", "program": "The DFT code and BoltzTraP2 26.3.1"}, "notes": ["A carrier's mass is the harmonic mean over directions.", "The distance to the next band is the least at one k-point, among the states within 0.1 eV of the edge.", "The moments are held in their order, which a real crystal may have lost at 300 K. Another order, even of nearly the same energy, can halve or double a heavy mass.", "Values are capped at 50 mₑ. A heavier mass is only rough, and the interpolation's noise can make it far too light.", "In reality an actinide's 5f bands are much changed by spin–orbit coupling and by correlation, which are left out, so the figures for any edge that is made of them are only a rough guide.", "The remaining notes are on the crystal's structure and ground state.", "A partly filled 5f shell has several states in r²SCAN, and a calculation can end in one that is up to 0.1 eV per atom above the lowest, with another gap and another ranking of the magnetic orders.", "r²SCAN puts the filled 5f levels of plutonium too high and the empty ones too low, so the real gap may be much wider than r²SCAN's.", "With spin–orbit coupling a gap in r²SCAN is usually too narrow, so it needn't be nearer the real one than the gap without.", "r²SCAN can choose the wrong magnetic order, or give one to a crystal that really has none."], "caution": "Some of these results are doubtful; see the notes after them.", "structure": {"cell": {"a": 5.637, "b": 10.964, "c": 5.708, "beta": 100.72}, "sites": [["Ca", "2a", 0, 0, 0], ["Ca", "4g", 0, 0.346, 0], ["Zn", "2d", 0, 0.5, 0.5], ["Pu", "4h", 0, 0.1631, 0.5], ["N", "4i", 0.2675, 0, 0.7195], ["N", "8j", 0.2007, 0.1753, 0.261]], "relaxed_in": "r²SCAN", "starting_structure": "a calculated one from the Alexandria database"}, "values": {"electron_mass_mₑ": 7.9, "electron_masses_by_direction_mₑ": {"along a": 4.1, "along b": 7.7, "normal to the ab plane": "over 50"}, "electron_density_of_states_mass_mₑ": 10, "effective_density_of_conduction_states_at_300_K_per_cm3": 8e+20, "distance_to_the_next_conduction_band_of_its_spin_eV": 0.01, "hole_mass_mₑ": 3.3, "hole_masses_by_direction_mₑ": {"along b": 1.3, "along a": 7.5, "normal to the ab plane": "over 50"}, "hole_density_of_states_mass_mₑ": 7.8, "effective_density_of_valence_states_at_300_K_per_cm3": 5.5e+20, "distance_to_the_next_valence_band_of_its_spin_eV": 0.03}, "ground_state": {"method": "r²SCAN", "program": "dft", "energy_above_hull_meV_per_atom": 14, "magnetic_order": "antiferromagnetic", "kind_of_order_is_decided_in_this_method": false}, "notes_on_the_results": {"notes": ["Electrons: 4.09 mₑ along a, 7.70 along b and 210 normal to the ab plane, with a harmonic mean of 7.92. Their density-of-states mass, with all bands and valleys, is 10.0 mₑ. At the edge's own wavevector, the next band of its spin lies 0.19 eV higher. Among the states within 0.1 eV of the edge, that vertical distance falls to about 0.01 eV.", "Holes: 1.30 mₑ along b, 7.45 along a and 1800 normal to the ab plane, with a harmonic mean of 3.33. Their density-of-states mass, with all bands and valleys, is 7.81 mₑ. At the edge's own wavevector, the next band of its spin lies 0.14 eV lower. Among the states within 0.1 eV of the edge, that vertical distance falls to about 0.03 eV.", "The gap of these bands, 1.08 eV, is well under HSE06's, 2.24, so their edges may be other states than the real ones, or have other shapes.", "The magnetic cell is twice as large as the crystal's primitive cell. That folds the bands, so the next band can be the same one, brought from another wavevector.", "The remaining notes are on the crystal's structure and ground state.", "The ground state's moments on plutonium are the spins alone, without the orbital moments that spin–orbit coupling brings. The real moments on plutonium, and their order, may be quite different, or they may vanish.", "The magnetic order is undecided, since the lowest states are too close to rank with confidence.", "The gap depends on the order: in r²SCAN and on the same k-points, another state, with a net moment of 6.0 μB per formula unit, has a gap that is 0.15 eV narrower."], "on_the_method": {"known_error": "We have no test on magnets or on bands as narrow as its electrons' and holes', whose masses depend strongly on the functional, and whose real carriers often hop as small polarons."}}, "run_times": {"this_property": ["r²SCAN single point with band energies, 6 runs (24 atoms, 192 k-points, spin-polarised): from 65 s (bands at 2 k-points) to 3.4 min (bands at 320 k-points) on 16 vCPUs, summing to 14 min.", "BoltzTraP2, band interpolation and Boltzmann transport (24 atoms, 18 bands, 555 irreducible k-points): 7 s on 4 vCPUs (AMD EPYC).", "Together these used 3.8 vCPU-hours."]}}